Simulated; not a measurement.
{"fragment": "SiCl4", "formula": "SiCl4", "covered_by": "Ru*, 16 in the cell, or 16.5 a nm²", "face": "CsCl-type RuSi(110)", "about": "Part of a network of reactions for the thermal atomic layer deposition of RuSi on itself. The slab was cut from the crystal at rev-vdW-DF2's lattice (a = 2.931 Å), and is 6.3 Å thick, with its lowest 50% of atoms held and Ru and Si outermost. In rev-vdW-DF2 it had the lowest surface energy of 8 endings of 5 low-index faces that aren't polar, each in its smallest cell, at chemical potentials midway between those of the film's equilibria with its two neighbouring solids. In rev-vdW-DF2's tests of this slab with Cl, CO and an adatom, a finer k-mesh than the energies' moved an energy of adsorption by up to 0.03 eV (1.5%), a wider cell (where the site was the same) by 0.02 eV (1.1%), and more held layers by 0.04 eV (2.2%), where the percentages are of those energies' mean size. The film is taken to be this form of the crystal, though it may grow in another, or be amorphous.", "method": "Plane-wave PAW DFT in our DFT code. rev-vdW-DF2 made the structures and vibrations, from starts that learned potentials proposed, and r²SCAN+rVV10, optB88-vdW and RPBE are single points on those structures. optB88-vdW is close kin to rev-vdW-DF2, so their agreement shows little. RPBE has no dispersion, so it binds large fragments too weakly, to the slab and to each other. A star marks what is adsorbed. Energies are electronic, with no zero-point energy unless they say so. PET-MAD ran with D3 dispersion. The slab is Ru32Si32, with its lowest 32 atoms held, in a cell of 0.97 nm² by 27.5 Å, with a dipole correction. Its k-mesh is 2×2 shifted for structures and 3×3 for energies, which are extrapolated from a Gaussian smearing of 0.2 eV. Each energy had a search for lower electronic states. rev-vdW-DF2's also tested for a magnet, and the other methods have spin only where it found one. But r²SCAN+rVV10, which favours magnets, was tried with spin on this layer in any case. In a bond or a structure the slab's atoms are marked (s) and the layer's (l), and z is from the slab's highest atom under the layer alone. Atoms count as bonded within 1.22 times the sum of their covalent radii plus 0.1 Å, and hollows of different stacking aren't told apart. Wavenumbers are with the slab held still, so by the reduced mass the stretch of a bond to one of its atoms is too low, by up to about half where that atom is much the lighter. The layer is held still too, so the stretch of a heavy atom's bond to one of its light atoms can be several times too low. The layer serves as the surface. Its atoms stay near their places in the lowest arrangement found in which all touch the slab, and none of the slab's moves by over about 1.8 Å. Each energy is taken against that layer alone. Whatever the equation names is added to the whole layer. Whether such a layer would form, or last at a process's temperature, isn't tested here.", "the_layer_alone_in_rev-vdW-DF2": {"copies_by_their_bonds": {"Ru to 2 Ru and 2 Si": 8, "Ru to 2 Ru": 8}, "contacts_of_bonding_length_between_copies": {"Ru–Ru": 44}}, "known_errors": ["Against 9 binding energies of H, O and small molecules on Ru, Rh and Ir, derived from measurements, the mean absolute error was 0.33 eV (29% of the mean size) in rev-vdW-DF2, 0.49 (43%) in r²SCAN+rVV10, 0.33 (29%) in optB88-vdW and 0.29 (25%) in RPBE. In rev-vdW-DF2, all of them were too strong. RPBE's error is mostly that of NH₃ and two alkanes, which it binds too weakly or not at all. In rev-vdW-DF2, 7 differences between them of over 0.2 eV (0.61 on average) were 25% off, and 100% had the right sign. So rev-vdW-DF2 missed our pass mark (0.2 eV and 25%, with differences under 50% off and 85% right in sign). Trends between faces are barely tested. No measured case had a halogen, a precursor or a large ligand, or was on Mo or a compound.", "That check is of clean faces. Among spectators only two values were checked, water's binding among O on Ru and CO's barrier to burning among O on Rh (with 0.44 of a layer, against the measured 0.5), and the mean absolute error was 0.18 eV (20% of the mean size) in rev-vdW-DF2, 0.33 (37%) in r²SCAN+rVV10, 0.18 (21%) in optB88-vdW and 0.27 (30%) in RPBE. These are too few for a pass.", "A lower arrangement may exist. A fragment that is no step's reactant has seldom had such a start.", "Of 161 random states and tops on covered faces, a search twice as long from another seed found one lower by over 0.1 eV for 29 (18%), by 1.12 eV at most, and only a higher one for 25. It found one for 1 of the 2 that had none.", "In 14 random cases with no spin in the narrower cells, VASP's r²SCAN+rVV10 gave the saddles' heights over their two ends within 0.008 eV of this program's on average (1.0% of their mean size), and 0.04 eV at worst."], "search": "The learned potential PET-MAD relaxed 112 starts, and then 96 changes to the lowest. The starts brought the free molecule down onto the layer, so a lower form may lie behind a barrier. Another learned potential relaxed the lowest again, with more starts. DFT relaxed 5 of the proposed structures.", "reaction": "SiCl4(g) → SiCl4*", "its_energy_eV": {"covered": {"rev-vdW-DF2": -0.69, "r²SCAN+rVV10": -1.12, "optB88-vdW": -0.75, "RPBE": 0.43, "range": "1.55 eV, 207% of their mean size (0.43 eV without RPBE)", "signs": "differ, but only by RPBE's"}, "clean": {"rev-vdW-DF2": -0.42, "r²SCAN+rVV10": -0.52, "optB88-vdW": -0.51, "RPBE": 0.4}}, "rise_from_the_clean_face_eV": {"rev-vdW-DF2": -0.28, "r²SCAN+rVV10": -0.59, "optB88-vdW": -0.24, "RPBE": 0.03, "range": "0.62 eV, 218% of their mean size (0.35 eV without RPBE)", "signs": "too near zero to tell"}, "in_rev-vdW-DF2": {"bonded": "Cl to 1 Ru (×2)", "bonded_on_the_clean_face": "no bond to the slab", "bonds_to_the_slab_Å": {"Cl1–Ru(l)": [2.53], "Cl4–Ru(l)": [2.52]}, "own_bonds_Å": {"Cl1–Si2": 2.07, "Si2–Cl3": 2.02, "Si2–Cl4": 2.07, "Si2–Cl5": 2.03}, "bader_charge_e": 0.0, "bader_charges_e": {"Cl1": -0.69, "Si2": 2.81, "Cl3": -0.72, "Cl4": -0.69, "Cl5": -0.71}, "work_function_eV": {"the_layer_alone": 5.37, "with_it": 4.38}, "wavenumbers_cm-1": "25 26 41 46 79 84 145 157 193 198 199 364 515 562 599", "structure_Å": "Cl1 0.00 0.00 4.89; Si2 0.27 1.86 5.77; Cl3 -1.37 3.01 5.54; Cl4 1.93 2.74 4.89; Cl5 0.70 1.56 7.73; Ru(l) 0.05 0.45 2.40; Ru(l) 1.53 2.53 2.40"}, "notes": ["SiCl4* is bound differently on the clean face (no bond to the slab), so the two faces' values are of unlike states."], "doubts": ["Some of these results are doubtful; see the notes after them."], "notes_on_the_results": {"doubts": ["SiCl4* had the program's warning on its electronic state: changed order.", "The layer alone has a moment in r²SCAN+rVV10 that differs from rev-vdW-DF2's by over 2 μB, so that energy may include the slab's own magnetism.", "The layer alone had the program's warning on its electronic state: lower energy magnetic state, saddle point, unconfirmed state."]}, "run_times": ["a search for a fragment's layers with the learned potential PET-MAD (84 atoms): 1,444 s on 16 vCPUs (AMD EPYC).", "anneals by molecular dynamics, and relaxations with a learned potential, and not DFT (80 atoms): 125 s on one shared H100.", "relaxations with a learned potential, and not DFT, 2 runs (80 to 85 atoms): 1 to 11 s each on one shared H100.", "rev-vdW-DF2 relaxation of a slab in our DFT code, 9 runs (80 to 85 atoms): 184 to 634 s each on 16 vCPUs (AMD EPYC, Intel Xeon).", "rev-vdW-DF2 single point on a slab in our DFT code, with a search for lower electronic states, 4 runs (80 to 85 atoms): 50 to 293 s each on 16 vCPUs (AMD EPYC, Intel Xeon).", "a search for a fragment's poses with the learned potential PET-MAD (85 atoms): 549 s on 16 vCPUs (AMD EPYC).", "r²SCAN+rVV10 single point on a slab in our DFT code, with a search for lower electronic states, 4 runs (80 to 85 atoms): 212 to 5,359 s each on 16 vCPUs (AMD EPYC, Intel Xeon).", "optB88-vdW single point on a slab in our DFT code, with a search for lower electronic states, 2 runs (80 to 85 atoms): 60 to 116 s each on 16 vCPUs (AMD EPYC, Intel Xeon).", "RPBE single point on a slab in our DFT code, with a search for lower electronic states, 2 runs (80 to 85 atoms): 34 to 41 s each on 16 vCPUs (AMD EPYC).", "rev-vdW-DF2 force constants of an adsorbate by finite differences in our DFT code (85 atoms): 486 s on 16 vCPUs (AMD EPYC)."]}